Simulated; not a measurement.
{"material": "amorphous Si₆₁Y₃₉ oxynitride with 29% N", "nominal_atomic_percent": {"N": 17.74, "O": 43.44, "Si": 23.68, "Y": 15.14}, "how_its_cells_were_made": "The learned potential PET-MAD-S 1.6 cooled 6 melts of about 99 atoms (starting temperature 3400 to 4300 K) at 76 to 96 K/ps, with its pressure corrected to DFT's, to 45% of their starting temperature, and then to 300 K in a few ps. VASP, in r²SCAN+rVV10 without spin, then relaxed each glass's atoms and volume at 0 K. Springs kept the hot anions from pairing. So fast a quench leaves more disorder than a real glass has, and the composition may really crystallise or unmix.", "cell": "Number 1 of 6. One cell's values scatter about the glass's.", "atoms_in_the_cell": {"N": 17, "O": 43, "Si": 23, "Y": 15}, "structure": {"method": "A learned potential's quench, last relaxed in r²SCAN+rVV10 by our DFT code.", "cubic_cell_side_angstrom": 10.867, "positions_angstrom": {"N": [[0.66, 10.42, 2.62], [4.97, 4.64, 9.74], [8.89, 10.17, 6.52], [0.81, 0.2, 5.46], [9.33, 9.3, 4.07], [6.3, 0.63, 4.01], [3.54, 2.15, 8.77], [0.99, 2.88, 7.68], [8.72, 2.96, 7.68], [6.5, 5.51, 0.96], [8.96, 5.86, 10.22], [7.99, 7.45, 5.74], [3.37, 9.96, 10.5], [0.57, 9.94, 10.48], [4.85, 10.44, 2.04], [10.59, 8.11, 6.42], [5.67, 2.77, 0.97]], "O": [[5.42, 3.66, 7.38], [9.67, 3.85, 1.21], [2.3, 7.65, 6.27], [5.94, 9.37, 10.77], [5.03, 2.71, 4.84], [4.12, 9.01, 5.91], [0.82, 5.61, 6.99], [5.94, 0.94, 6.8], [1.55, 5.02, 2.22], [2.31, 9.03, 3.95], [9.54, 9.92, 1.38], [3.08, 4.77, 7.96], [1.88, 7.56, 0.01], [2.53, 3.82, 5.7], [10.08, 3.5, 5.36], [6.28, 5.75, 4.3], [7.75, 2.26, 5.32], [8.83, 5.68, 3.75], [1.74, 8.59, 8.56], [6.4, 9.59, 8.28], [8.51, 9.29, 9.63], [8.18, 1.61, 1.1], [6.03, 8.69, 3.95], [4.18, 7.88, 1.33], [4.02, 4.89, 1.48], [3.75, 6.85, 4.08], [10.23, 1.02, 8.6], [10.77, 1.46, 0.72], [10.4, 3.46, 9.7], [2.61, 2.6, 1.39], [7.83, 4.81, 6.09], [6.61, 1.15, 9.8], [2.89, 0.81, 4.03], [2.14, 4.48, 10.54], [7.8, 3.46, 10.23], [2.91, 10.46, 7.48], [4.15, 8.01, 8.31], [6.8, 7.19, 9.58], [10.82, 7.79, 2.08], [7.91, 7.69, 1.08], [9.92, 2.21, 3.12], [5.64, 6.25, 6.95], [0.88, 6.39, 4.46]], "Si": [[1.72, 4.26, 7.05], [5.36, 4.37, 0.53], [1.97, 9.08, 10.18], [9.22, 4.25, 10.53], [6.19, 1.63, 5.35], [6.96, 8.85, 9.64], [10.23, 9.17, 2.74], [3.05, 8.8, 7.46], [7.79, 6.02, 4.91], [0.1, 10.72, 1.01], [2.54, 4.2, 1.23], [9.17, 8.67, 5.66], [8.67, 3.41, 6.08], [10.27, 2.63, 8.25], [0.73, 6.9, 5.98], [7.54, 6.46, 0.12], [1.64, 10.63, 4.03], [6.99, 2.19, 0.12], [9.58, 2.24, 1.58], [3.23, 8.11, 4.92], [5.81, 10.13, 3.34], [4.51, 9.39, 0.75], [4.28, 3.62, 8.55]], "Y": [[4.69, 4.84, 5.59], [2.57, 1.53, 6.22], [6.14, 8.3, 6.51], [3.39, 6.33, 9.61], [4.71, 0.25, 8.93], [7.96, 0.57, 8.05], [4.47, 1.75, 2.68], [0.15, 10.06, 7.48], [5.86, 6.94, 2.54], [6.92, 5.08, 8.24], [9.89, 8.07, 10.85], [9.49, 0.62, 4.67], [1.69, 2.34, 10.03], [2.05, 7.17, 2.34], [10.58, 4.57, 3.54]]}}, "density": {"method": "The volume that VASP's r²SCAN+rVV10 gave after the learned potential's quench.", "known_error": "It was 4% from the measured density (root mean square) in 45 oxide glasses and dense films.", "g_per_cm3": 3.76}, "thermal_conductivity": {"method": "Calculated by the harmonic theory of Allen and Feldman, in r²SCAN+rVV10 without spin, by our plane-wave PAW DFT code. That relaxed the cell's atoms again at its volume, to 0.003 eV/Å, and found its force constants by perturbation theory, at 500 eV and Γ. They were interpolated to 4×4×4 wavevectors, with the long-ranged forces of the Born charges. A mode's diffusivity sums its couplings to the others by the heat flux, and we gave that sum's delta function a Gaussian's standard deviation of 1.4 meV, which is four spacings of the lower half of the modes. The modes have Bose–Einstein statistics, and the structure is frozen at every temperature. Anharmonicity, the long free paths of sound waves, any electrons' heat and a film's interfaces are left out.", "known_error": "It usually reads low, and it failed its check on films. For about 55 bulk oxide glasses at room temperature, it gave a median 0.8 of the measured value, and 0.65 to 1.1 for eight in ten. About a quarter of those were measured as diffusivities, which we multiplied by our own heat capacities. For 19 oxide and nitride films the median was 0.8 too, but that range was 0.5 to 1.6, and it predicted the changes between one laboratory's films no better than assuming none. In–Zn and In–Ga–Zn oxides read 0.45 to 0.75, and no oxide of Hf or Zr could be checked. Other temperatures are nearly unchecked, and the cold values can be much lower still, as Si₃N₄'s was at 100 K.", "cautions": ["Some of these results are doubtful; see the notes after them."], "at_300_k_w_per_m_k": 0.763, "along_x_y_and_z_at_300_k_w_per_m_k": [0.754, 0.799, 0.735], "by_temperature_w_per_m_k": {"100 K": 0.397, "150 K": 0.54, "200 K": 0.64, "250 K": 0.711, "300 K": 0.763, "400 K": 0.831, "500 K": 0.872, "600 K": 0.898}, "notes_on_the_results": {"cautions": ["In this cell, some interpolated modes away from Γ are imaginary, and are left out."]}}, "dielectric_response": {"method": "Perturbation theory in r²SCAN+rVV10 by our DFT code, on a shifted 2×2×2 mesh, with the ions' part from the harmonic modes at Γ. One soft mode can dominate that part in a cell.", "known_error": "These weren't themselves checked against measurements. In 356 oxide cells both constants were a median 2% above those of a method in VASP, whose static constant erred by about 25% against measured oxides. That one was 1.6 to 1.8 times too high for five of nine films with much La or Zr, and only 0.4 to 0.6 of the four highest measured constants, those of Nb₂O₅, SrTa₂O₆, LaLuO₃ and a bismuth borate.", "electronic_dielectric_constant": 3.44, "static_dielectric_constant": 13.0, "mean_born_charges_e": {"N": -2.37, "O": -2.02, "Si": 3.12, "Y": 3.7}}, "run_times": ["r²SCAN+rVV10 relaxation, perturbation theory with a field and Allen–Feldman sums in our DFT code (98 atoms): 417 s on 16 vCPUs (AMD EPYC)."]}